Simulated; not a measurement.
{"formula": "RbHgAsCl6", "space_group": "P312", "property": "relaxed structure and formation energy", "method": {"name": "r²SCAN+rVV10", "program": "dft"}, "notes": ["A learned potential took the relaxation's first steps, and DFT finished it. No distortion of lower symmetry was looked for, except any that an order of spins or orbitals brings, so the crystal may be unstable against one.", "The values with spin–orbit coupling rest on a further run, with no atom moved. All the others leave it out.", "The hull is built from a list of measured and predicted phases of these elements, in the same method. Most of those were relaxed by a learned potential and then loosely by DFT, which in a few left the potential's cell as it was.", "Our list of phases has no other structure of this formula, so none was compared.", "The gap of a halide in r²SCAN+rVV10 is typically 25 to 35% too narrow, by our tests."], "values": {"formation_energy_eV_per_atom": -1.138, "energy_above_hull_meV_per_atom": 86, "cohesive_energy_eV_per_atom": 2.53, "band_gap_eV": 3.06, "gap_is_direct": false, "least_direct_gap_eV": 3.31, "density_g_per_cm3": 3.45, "volume_Å3_per_atom": 30.67, "magnetic_order": "none", "formation_energy_with_spin_orbit_eV_per_atom": -1.133, "band_gap_with_spin_orbit_eV": 3.06, "least_direct_gap_with_spin_orbit_eV": 3.31, "dimensions_of_bonding": 3, "is_polar": false, "nearest_neighbours_Å": {"As–Cl": 2.51, "Hg–Cl": 2.67, "Rb–Cl": 3.23}, "neighbours": {"Rb": "6 Cl at 3.23 Å [RbCl₆ octahedron, angles 84 to 98°]", "Hg": "6 Cl at 2.67 Å [HgCl₆ octahedron, angles 80 to 97°]", "As": "6 Cl at 2.51 Å [AsCl₆ octahedron, angles 86 to 97°]", "Cl": "1 As at 2.51 Å, 1 Hg at 2.67 Å (As–Cl–Hg 97°) and 1 Rb at 3.23 Å"}, "lowest_mixture_of_other_formulas": [{"formula": "Rb3As2Cl9", "space_group": "P-3m1", "share_of_atoms": 0.415, "formation_energy_eV_per_atom": -1.555, "structure_is_from": "OQMD"}, {"formula": "RbHg5Cl11", "space_group": "C2/m", "share_of_atoms": 0.378, "formation_energy_eV_per_atom": -1.037, "structure_is_from": "the Materials Project"}, {"formula": "AsCl3", "space_group": "P2_12_12_1", "share_of_atoms": 0.207, "formation_energy_eV_per_atom": -0.905, "structure_is_from": "the Materials Project"}], "energy_above_that_mixture_meV_per_atom": 86}, "structure": {"cell": {"a": 6.731, "c": 7.035}, "sites": [["Rb", "1a", 0, 0, 0], ["Hg", "1d", "1/3", "2/3", 0.5], ["As", "1f", "2/3", "1/3", 0.5], ["Cl", "6l", 0.3811, 0.0184, 0.2898]], "relaxed_in": "r²SCAN+rVV10", "before_relaxation": {"source": "a calculated one from the Alexandria database", "space_group": "P312", "cell": {"a": 6.869, "c": 7.285}, "sites": [["Rb", "1a", 0, 0, 0], ["Hg", "1d", "1/3", "2/3", 0.5], ["As", "1f", "2/3", "1/3", 0.5], ["Cl", "6l", 0.3839, 0.0205, 0.2965]]}}, "notes_on_the_results": {"notes": ["Through its 6 Cl, Hg shares edges with 3 As. Through its 6 Cl, As shares edges with 3 Hg. That count leaves out Rb.", "The formation energy is relative to bcc Rb, solid Hg, grey As and Cl₂ molecules.", "No moments survive from a start with parallel spins.", "The band gap is indirect, from A to Γ. The least direct gap lies at a point near k = (0, 0, 0.17). Here k is in the reciprocal axes of the conventional cell."], "on_the_method": {"known_error": "On compounds with a large volume per atom in our tests, it missed measured formation enthalpies by 0.06 eV per atom and volumes by 1.7% on average. Its competing phases and elements may have used any of our builds. Put on one zero, their energies agreed within 0.13 meV per atom in nine of ten, but about one magnetic run in fifty ended in another state."}}, "run_times": {"relaxation_and_ground_state": ["The learned potential PET-MAD, first guess at the structure, which DFT may not use (9 atoms): 10 s on 4 vCPUs (AMD EPYC).", "r²SCAN+rVV10 single point, 3 runs (9 atoms): from 8 s (3×3×3 k-mesh) to 20 s (4×4×4 k-mesh, spin-polarised) on 4 vCPUs (Intel Xeon), summing to 47 s.", "r²SCAN+rVV10 relaxation (9 atoms, 4×4×4 k-mesh, 7 steps): 25 s on 4 vCPUs (Intel Xeon).", "r²SCAN+rVV10 single point with band energies, 2 runs (9 atoms, 4×4×4 k-mesh): 14 s (bands at 12 k-points) and 21 s (bands at 34 k-points) on 4 vCPUs (Intel Xeon).", "r²SCAN+rVV10+SOC single point with band energies (9 atoms, 3×3×3 k-mesh, bands at 11 k-points): 7 s on 16 vCPUs (Intel Xeon).", "Together these used 9.7 vCPU-minutes."]}}